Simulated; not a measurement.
{"material": "HfO2 with Eu on 6.25% of the cation sites and compensating vacancies on 1.56% of the O sites, stress-free", "wanted": "its permittivity, stiffness and piezoelectric constants", "series": ["HfO2 with 2 X on cation sites and 1 anion vacancy, in a cell of 32 formula units, stress-free: the element X changes", "Fluorite oxides with 2 Eu on cation sites and 1 anion vacancy, in a cell of 32 formula units, stress-free: the host changes", "HfO2 with 2n Eu on cation sites and n anion vacancies, in a cell of 32 formula units, stress-free: the number n changes"], "method": "Plane-wave PAW DFT in our DFT code, at 0 K, in a neutral periodic cell of 32 formula units, Hf30Eu2O63, with a smooth cutoff centred at 570 eV (510 in HSE06). Structures were searched with the learned potential PET-MAD, and relaxed on the forces of r²SCAN+rVV10. The cations are in one fixed quasi-random arrangement. Vacancies and guest anions are on the lowest sites that a search of each stress-free phase found. The search for the tetragonal phase leans against forms in which Hf and Zr lose their eighth bond, so such a form can lie lower. The cell's edges are relaxed and its angles held, but for the monoclinic one. The 4f shell of Eu is held in the core. Values in r²SCAN, PBEsol, LDA and HSE06 are each relaxed again in that functional, on its own lattice. Gaps are between the last filled and the first empty level on four k-points that include Γ, after a search for lower electronic states. Optical permittivities and Born charges are by perturbation theory, on k-points that our DFT code refines. The ions' harmonic response, the stiffness and the Berry phases are by finite differences on the k-point (¼, ¼, ¼), and in HSE06 on those four points.", "definitions": "Permittivities are relative and at fixed strain, stiffnesses are at fixed field, and piezoelectric constants are the proper ones. All are those of one domain, with no part from moving walls, hopping defects or a change of phase. Axes 1, 2 and 3 are x, y and z, which lie along or near each cell's a, b and c. In the polar phase a is the long axis, and c points along the polarisation as counted from the fluorite structure. The tetragonal phase has a cell like the fluorite's, and its fourfold axis is that of its largest shift, which is usually a. d33f is along c, with the plane across it clamped. A mean is a third of the trace. The effective polar frequency is that at which one vibration with all the Born charges' strength would give the ions' part of the permittivity. The shifts are means along axis 3, for a field or a strain along it, and linearity is tested only there. Coordinations are Hoppe's effective ones.", "known_errors": ["Mean errors of r²SCAN+rVV10 against measurements at room temperature, with marks that were set beforehand: monoclinic and polar fluorites' static permittivity, 17% on 4 values (mark 25%); bulk yttria-stabilised zirconia's static permittivity, 21% on 4 values (mark 20%) and 44% on 1 change with doping, which misses; doped tetragonal and cubic films' static permittivity, 41% on 6 values (mark 25%), which misses; yttria-stabilised zirconia's optical permittivity, 9% on 1 value (mark 10%).", "For HfO2 and its alloys alone, the sizes were off by these amounts: static permittivity −31 to +145% (8 values).", "For ZrO2 and its alloys alone, the sizes were off by these amounts: static permittivity −11 to +27% (6 values); optical permittivity +9% (1 value).", "Laboratories differ by up to about half on these permittivities. Stiffnesses, piezoelectric constants, strained films and uncompensated vacancies weren't checked against measurements.", "Against denser k-meshes, in one or two doped cells, the semilocal permittivities, stiffnesses and e33 moved by 0.2% at most, and the shears' e by under 2%, but the one k-point splits tetragonal HfO2's two equal principal values by up to 6%.", "In 16 polar cells VASP, along our DFT code's patterns of shifts, differed on average by 2.9% in the ions' part of ε33, 3.7% in e33 and 0.6% in C33.", "In 3 doped hafnias, the standard deviation between two or three quasi-random arrangements was 0 to 2% in the monoclinic phase's mean static permittivity, 1 to 5% in the polar one's, 18 to 39% in the tetragonal one's and 7 to 43% in e33.", "In 5 doped zirconias, the standard deviation between two or three quasi-random arrangements was 0 to 1% in the monoclinic phase's mean static permittivity, 1 to 10% in the polar one's, 2 to 7% in the tetragonal one's and 3 to 32% in e33."], "doubts": ["Some of these results are doubtful; see the notes after them."], "phases": {"polar orthorhombic (Pca2₁)": {"mean_static_permittivity": {"r²SCAN+rVV10": 21.3, "r²SCAN": 22.0, "PBEsol": 22.7, "LDA": 21.5, "HSE06": 21.3}, "static_permittivity_11_22_33": {"r²SCAN+rVV10": [18.9, 22.6, 22.5], "r²SCAN": [19.4, 23.5, 23.2], "PBEsol": [20.1, 24.4, 23.4], "LDA": [19.1, 23.2, 22.1], "HSE06": [18.7, 22.5, 22.6]}, "mean_optical_permittivity": {"r²SCAN+rVV10": 4.69, "r²SCAN": 4.66, "PBEsol": 5.09, "LDA": 5.11, "HSE06": 4.38}, "e33_C_per_m2": {"r²SCAN+rVV10": -1.45, "r²SCAN": -1.32, "PBEsol": -1.35, "LDA": -1.5, "HSE06": -1.3}, "e31_C_per_m2": {"r²SCAN+rVV10": -1.45, "r²SCAN": -1.71, "PBEsol": -1.39, "LDA": -1.1, "HSE06": -1.74}, "e32_C_per_m2": {"r²SCAN+rVV10": -1.48, "r²SCAN": -1.47, "PBEsol": -1.4, "LDA": -1.38, "HSE06": -1.41}, "e15_C_per_m2": {"r²SCAN+rVV10": -0.21, "r²SCAN": -0.28, "PBEsol": -0.21, "LDA": -0.12, "HSE06": -0.3}, "e24_C_per_m2": {"r²SCAN+rVV10": 0.6, "r²SCAN": 0.59, "PBEsol": 0.64, "LDA": 0.68, "HSE06": 0.5}, "d33_pm_per_V": {"r²SCAN+rVV10": -2.4, "r²SCAN": -1.8, "PBEsol": -2.3, "LDA": -2.9, "HSE06": -1.8}, "d31_pm_per_V": {"r²SCAN+rVV10": -2.2, "r²SCAN": -3.5, "PBEsol": -2.2, "LDA": -0.9, "HSE06": -3.8}, "d32_pm_per_V": {"r²SCAN+rVV10": -2.2, "r²SCAN": -2.0, "PBEsol": -2.1, "LDA": -2.1, "HSE06": -1.7}, "d15_pm_per_V": {"r²SCAN+rVV10": -2.5, "r²SCAN": -3.6, "PBEsol": -2.6, "LDA": -1.4, "HSE06": -3.9}, "d24_pm_per_V": {"r²SCAN+rVV10": 6.5, "r²SCAN": 6.5, "PBEsol": 7.6, "LDA": 7.6, "HSE06": 5.5}, "d33f_pm_per_V": {"r²SCAN+rVV10": -3.83, "r²SCAN": -3.44, "PBEsol": -3.7, "LDA": -3.96, "HSE06": -3.33}, "C11_C22_C33_GPa": {"r²SCAN+rVV10": [382, 390, 384], "r²SCAN": [359, 389, 387], "PBEsol": [365, 374, 370], "LDA": [402, 393, 383], "HSE06": [351, 396, 393]}, "C23_C13_C12_GPa": {"r²SCAN+rVV10": [128, 116, 150], "r²SCAN": [127, 108, 140], "PBEsol": [125, 115, 146], "LDA": [134, 132, 164], "HSE06": [127, 103, 137]}, "C44_C55_C66_GPa": {"r²SCAN+rVV10": [92, 86, 124], "r²SCAN": [90, 80, 119], "PBEsol": [85, 79, 116], "LDA": [90, 88, 126], "HSE06": [92, 78, 118]}, "Hill_bulk_and_shear_moduli_GPa": {"r²SCAN+rVV10": [216, 109], "r²SCAN": [209, 106], "PBEsol": [209, 102], "LDA": [226, 109], "HSE06": [208, 107]}, "gap_eV": {"r²SCAN+rVV10": 3.81, "r²SCAN": 3.88, "PBEsol": 3.39, "LDA": 3.35, "HSE06": 4.98}, "lattice_constants_A": {"r²SCAN+rVV10": [5.253, 5.037, 5.077], "r²SCAN": [5.269, 5.051, 5.093], "PBEsol": [5.249, 5.037, 5.076], "LDA": [5.201, 4.997, 5.031], "HSE06": [5.268, 5.055, 5.096]}, "what_explains_them_in_r²SCAN+rVV10": {"volume_per_cation_site_A3": 33.59, "density_g_per_cm3": 10.299, "by_element": {"Eu": {"coordination": 6.4, "bond_A": 2.303, "bader_charge_e": 2.2, "mean_born_charge_e": 4.06, "shift_against_O_pm_per_MV_per_cm": 0.98, "shift_against_O_pm_per_percent_of_strain": -2.01}, "Hf": {"coordination": 6.7, "bond_A": 2.129, "bader_charge_e": 2.73, "mean_born_charge_e": 5.17, "shift_against_O_pm_per_MV_per_cm": 0.73, "shift_against_O_pm_per_percent_of_strain": -1.02}, "O": {"coordination": 3.4, "bond_A": 2.134, "bader_charge_e": -1.37, "mean_born_charge_e": -2.59}}, "largest_shear_stress_that_the_held_shape_leaves_GPa": 0.5, "anions'_mean_polar_shift_A": 0.275, "vacancies'_and_guest_anions'_sites": [{"what": "anion vacancy", "bonded_sites": ["Eu", "Hf", "Hf"], "nearest_dopant_A": 2.0}], "effective_polar_frequency_per_cm": 302, "ions'_part_of_the_permittivity_33": {"linear": 17.8, "between fields of ±1 MV/cm": 17.8}, "with_the_ions_clamped": {"e33_C_per_m2": 0.58, "C33_GPa": 441}, "ions'_part_of_e33_C_per_m2": {"linear": -2.03, "between strains of ±0.5%": -2.03}}}, "tetragonal (P4₂/nmc)": {"mean_static_permittivity": {"r²SCAN+rVV10": 44.2, "r²SCAN": 39.4, "PBEsol": 54.8, "LDA": 37.9, "HSE06": 34.8}, "static_permittivity's_principal_values": {"r²SCAN+rVV10": [21.9, 50.0, 60.5], "r²SCAN": [22.4, 40.5, 55.3], "PBEsol": [23.6, 61.2, 79.5], "LDA": [22.8, 42.0, 49.0], "HSE06": [22.1, 36.7, 45.7]}, "mean_optical_permittivity": {"r²SCAN+rVV10": 4.72, "r²SCAN": 4.67, "PBEsol": 5.12, "LDA": 5.15, "HSE06": 4.39}, "gap_eV": {"r²SCAN+rVV10": 4.86, "r²SCAN": 4.96, "PBEsol": 4.34, "LDA": 4.29, "HSE06": 6.12}, "lattice_constants_A": {"r²SCAN+rVV10": [5.095, 5.089, 5.153], "r²SCAN": [5.112, 5.1, 5.186], "PBEsol": [5.092, 5.086, 5.147], "LDA": [5.05, 5.042, 5.091], "HSE06": [5.112, 5.1, 5.18]}, "share_of_Hf_and_Zr_with_eight_bonds_of_those_that_vacancies_allow": {"r²SCAN+rVV10": 0.57, "r²SCAN": 0.34, "PBEsol": 0.57, "LDA": 0.65, "HSE06": 0.38}, "no_value": {"r²SCAN+rVV10": "It's unstable against some strain, so nothing that rests on its stiffness is given."}, "what_explains_them_in_r²SCAN+rVV10": {"volume_per_cation_site_A3": 33.4, "density_g_per_cm3": 10.357, "by_element": {"Eu": {"coordination": 7.8, "bond_A": 2.366, "bader_charge_e": 2.23, "mean_born_charge_e": 4.05, "shift_against_O_pm_per_MV_per_cm": 0.48}, "Hf": {"coordination": 6.6, "bond_A": 2.134, "bader_charge_e": 2.73, "mean_born_charge_e": 5.23, "shift_against_O_pm_per_MV_per_cm": 0.73}, "O": {"coordination": 3.4, "bond_A": 2.145, "bader_charge_e": -1.37, "mean_born_charge_e": -2.62}}, "largest_shear_stress_that_the_held_shape_leaves_GPa": 0.4, "anions'_mean_tetragonal_shift_along_a_b_c_A": [0.09, 0.05, 0.22], "vacancies'_and_guest_anions'_sites": [{"what": "anion vacancy", "bonded_sites": ["Hf", "Hf", "Hf", "Hf"], "nearest_dopant_A": 4.3}], "effective_polar_frequency_per_cm": 197, "ions'_part_of_the_permittivity_33": {"linear": 18.0, "between fields of ±1 MV/cm": 18.1}}}, "monoclinic (P2₁/c)": {"mean_static_permittivity": {"r²SCAN+rVV10": 17.2, "r²SCAN": 17.6, "PBEsol": 18.1, "LDA": 17.3, "HSE06": 17.0}, "static_permittivity's_principal_values": {"r²SCAN+rVV10": [14.5, 17.8, 19.4], "r²SCAN": [14.9, 18.1, 19.8], "PBEsol": [15.3, 18.6, 20.5], "LDA": [14.5, 17.8, 19.6], "HSE06": [14.6, 17.4, 18.9]}, "mean_optical_permittivity": {"r²SCAN+rVV10": 4.52, "r²SCAN": 4.49, "PBEsol": 4.88, "LDA": 4.91, "HSE06": 4.21}, "Hill_bulk_and_shear_moduli_GPa": {"r²SCAN+rVV10": [196, 95]}, "gap_eV": {"r²SCAN+rVV10": 4.33, "r²SCAN": 4.4, "PBEsol": 3.87, "LDA": 3.81, "HSE06": 5.52}, "lattice_constants_A": {"r²SCAN+rVV10": [5.3, 5.137, 5.194], "r²SCAN": [5.329, 5.157, 5.195], "PBEsol": [5.305, 5.14, 5.189], "LDA": [5.25, 5.093, 5.152], "HSE06": [5.333, 5.168, 5.189]}, "what_explains_them_in_r²SCAN+rVV10": {"angles_deg": [90.0, 90.0, 99.2], "volume_per_cation_site_A3": 34.9, "density_g_per_cm3": 9.914, "by_element": {"Eu": {"coordination": 6.8, "bond_A": 2.3, "bader_charge_e": 2.2, "mean_born_charge_e": 3.96, "shift_against_O_pm_per_MV_per_cm": 0.51}, "Hf": {"coordination": 6.6, "bond_A": 2.123, "bader_charge_e": 2.72, "mean_born_charge_e": 5.11, "shift_against_O_pm_per_MV_per_cm": 0.51}, "O": {"coordination": 3.4, "bond_A": 2.131, "bader_charge_e": -1.36, "mean_born_charge_e": -2.56}}, "largest_shear_stress_that_the_held_shape_leaves_GPa": 0.5, "vacancies'_and_guest_anions'_sites": [{"what": "anion vacancy", "bonded_sites": ["Hf", "Hf", "Hf"], "nearest_dopant_A": 3.6}], "effective_polar_frequency_per_cm": 340, "ions'_part_of_the_permittivity_33": {"linear": 13.2, "between fields of ±1 MV/cm": 13.2}}}}, "changes": {"from": "HfO2, stress-free", "the polar phase's mean static permittivity": {"r²SCAN+rVV10": 0.4, "r²SCAN": 0.4, "PBEsol": 0.4, "LDA": 0.4, "HSE06": 0.5, "methods_agree_on_the_sign": "yes"}, "the polar phase's e33, in C/m²": {"r²SCAN+rVV10": -0.05, "r²SCAN": -0.05, "PBEsol": -0.01, "LDA": -0.03, "HSE06": 0.0, "methods_agree_on_the_sign": "too close to tell"}, "the polar phase's d33 with its plane clamped, in pm/V": {"r²SCAN+rVV10": -0.41, "r²SCAN": -0.34, "PBEsol": -0.28, "LDA": -0.32, "HSE06": -0.22, "methods_agree_on_the_sign": "yes"}, "the tetragonal phase's mean static permittivity": {"r²SCAN+rVV10": -35.4, "r²SCAN": -82.7, "PBEsol": -30.6, "LDA": -18.3, "HSE06": -46.5, "methods_agree_on_the_sign": "yes"}, "the monoclinic phase's mean static permittivity": {"r²SCAN+rVV10": -0.1, "r²SCAN": 0.0, "PBEsol": -0.1, "LDA": -0.2, "HSE06": 0.0, "methods_agree_on_the_sign": "too close to tell"}}, "r²SCAN+rVV10_structure_of_the_polar_phase": {"cell_A": [[10.506, 0.0, 0.0], [0.0, 10.075, 0.0], [0.0, 0.0, 10.155]], "fractional_positions": {"Eu": "0.9897 0.9966 0.9968; 0.7611 0.4946 0.7464", "Hf": "0.9844 0.9908 0.5010; 0.0194 0.7545 0.7476; 0.0194 0.7576 0.2491; 0.9853 0.4898 0.9997; 0.9843 0.4903 0.4971; 0.0149 0.2591 0.7495; 0.0176 0.2618 0.2521; 0.7654 0.9861 0.7450; 0.7678 0.9951 0.2546; 0.7393 0.7684 0.0184; 0.7357 0.7605 0.4958; 0.7668 0.4908 0.2496; 0.7331 0.2576 0.0016; 0.7338 0.2556 0.4983; 0.4834 0.9916 0.9979; 0.4823 0.9934 0.4969; 0.4982 0.7639 0.7413; 0.5149 0.7586 0.2483; 0.4856 0.4893 0.0044; 0.4866 0.4872 0.5038; 0.5154 0.2537 0.7511; 0.5164 0.2586 0.2504; 0.2605 0.9921 0.7501; 0.2667 0.9918 0.2487; 0.2354 0.7553 0.9991; 0.2326 0.7577 0.4973; 0.2682 0.4870 0.7503; 0.2689 0.4913 0.2530; 0.2334 0.2623 0.0044; 0.2336 0.2573 0.5000", "O": "0.8551 0.8419 0.8697; 0.8835 0.8504 0.6238; 0.8691 0.8561 0.3769; 0.8772 0.8494 0.1340; 0.9416 0.5905 0.8214; 0.8238 0.5933 0.5510; 0.9371 0.5865 0.3103; 0.8111 0.5864 0.0557; 0.8732 0.3423 0.8794; 0.8842 0.3524 0.6215; 0.8659 0.3556 0.3750; 0.8835 0.3594 0.1279; 0.9293 0.0851 0.7948; 0.8110 0.0819 0.5611; 0.9351 0.0914 0.3205; 0.8082 0.0948 0.0802; 0.6142 0.8606 0.8746; 0.6278 0.8901 0.6247; 0.6149 0.8926 0.3756; 0.6315 0.9016 0.1275; 0.5843 0.6455 0.5950; 0.6854 0.6631 0.3162; 0.5718 0.6583 0.0706; 0.6113 0.3853 0.8795; 0.6266 0.3802 0.6197; 0.6186 0.3968 0.3739; 0.6334 0.3935 0.1268; 0.6781 0.1466 0.8272; 0.5667 0.1530 0.5725; 0.6803 0.1604 0.3221; 0.5608 0.1610 0.0707; 0.3628 0.8562 0.8721; 0.3785 0.8574 0.6195; 0.3654 0.8549 0.3715; 0.3878 0.8555 0.1211; 0.4506 0.5898 0.8249; 0.3268 0.5953 0.5765; 0.4365 0.5922 0.3267; 0.3214 0.5909 0.0743; 0.3666 0.3554 0.8759; 0.3831 0.3534 0.6262; 0.3694 0.3560 0.3779; 0.3825 0.3548 0.1279; 0.4320 0.0843 0.8175; 0.3155 0.0905 0.5709; 0.4335 0.0904 0.3202; 0.3164 0.0878 0.0675; 0.1223 0.8826 0.8664; 0.1330 0.8944 0.6208; 0.1166 0.8947 0.3745; 0.1426 0.8856 0.1290; 0.1916 0.6542 0.8191; 0.0717 0.6567 0.5691; 0.1846 0.6581 0.3218; 0.0656 0.6615 0.0669; 0.1196 0.3936 0.8764; 0.1354 0.3943 0.6269; 0.1197 0.3949 0.3765; 0.1356 0.4046 0.1277; 0.1772 0.1545 0.8282; 0.0667 0.1612 0.5674; 0.1858 0.1604 0.3209; 0.0719 0.1761 0.0792"}}, "notes_on_the_results": {"doubts": ["In every method the tetragonal cell has distorted with the cell's own period, and only 34 to 65% of the Hf and Zr that could have eight bonds keep them. That can halve its permittivity.", "In r²SCAN+rVV10 the tetragonal cell would deform if it were wholly free, so its permittivity is only that of a held cell. The other methods weren't tested for that."]}, "run_times": ["one phase's search with PET-MAD, and its r²SCAN+rVV10 relaxations in our DFT code, 6 runs (95 atoms): 910 to 2,646 s each on 8 vCPUs (AMD EPYC, Intel Xeon).", "r²SCAN+rVV10 relaxations and responses to fields and strains, for 3 phases, in our DFT code (95 atoms): 7,058 s on 16 vCPUs (Intel Xeon).", "the phases relaxed again in r²SCAN, in our DFT code, with steps from PET-MAD (95 atoms): 596 s on 8 vCPUs (Intel Xeon).", "r²SCAN relaxations and responses to fields and strains, for 3 phases, in our DFT code (95 atoms): 1,952 s on 16 vCPUs (AMD EPYC).", "the phases relaxed again in PBEsol, in our DFT code, with steps from PET-MAD (95 atoms): 199 s on 8 vCPUs (AMD EPYC).", "PBEsol relaxations and responses to fields and strains, for 3 phases, in our DFT code (95 atoms): 2,012 s on 16 vCPUs (AMD EPYC).", "the phases relaxed again in LDA, in our DFT code, with steps from PET-MAD (95 atoms): 188 s on 8 vCPUs (AMD EPYC).", "LDA relaxations and responses to fields and strains, for 3 phases, in our DFT code (95 atoms): 2,430 s on 16 vCPUs (Intel Xeon).", "HSE06 relaxations and responses to fields and strains, for 3 phases, in our DFT code (95 atoms): 547 s on one H100."]}